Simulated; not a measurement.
{"film": "W", "face": "W(110)", "precursor": "WCl5", "co_reactants": ["HCOOH"], "about": "A calculated cycle of thermal atomic layer deposition (ALD), in growth on one face of the film itself, so it says nothing of nucleation on another material. Its values are calculated, and use a measurement only where they say so. The precursor and the process may never have been tried, and volatility wasn't calculated. * marks an adsorbed species, (g) a gas and (s) a solid. Formulas show which atoms are joined, and no multiple bonds.", "caveat": "In rev-vdW-DF2's tests of this slab with Cl, CO and an adatom, a finer k-mesh than the energies' moved an energy of adsorption by up to 0.04 eV (2.1%), a wider cell (where the site was the same) by 0.010 eV (0.5%), and more held layers by 0.02 eV (0.8%), where the percentages are of those energies' mean size.", "series": ["Thermal ALD on W(110) with HCOOH, in which the metal's precursor changes", "Thermal ALD on W(110) from WCl5, in which the co-reactant changes", "Thermal ALD from WCl5 and HCOOH, in which the film or its face changes"], "conditions": "WCl5 at 10 Pa for 2 s, then HCOOH at 100 Pa for 10 s, each followed by 5 s in vacuum.", "method": {"slab": "The slab was cut from the crystal at rev-vdW-DF2's lattice (a = 3.172 Å), and is 6.7 Å thick, with its lowest 50% of atoms held.", "dft": "Plane-wave PAW DFT in our DFT code. Each adsorbed fragment and each step was calculated alone on a slab about 11 to 14 Å wide. Learned potentials proposed poses and paths, and rev-vdW-DF2 gave the structures and the adsorbates' harmonic vibrations. r²SCAN+rVV10, optB88-vdW and RPBE are single points on those. optB88-vdW is close kin to rev-vdW-DF2, so their agreement shows little. RPBE has no dispersion, and can leave a molecule unbound on those structures, which acts as a false barrier to its landing, so its kinetics means little for bulky precursors.", "network": "The steps were listed by rule: the loss of each ligand, the scissions of small fragments, chosen transfers of H and of ligands, and the ways to volatile products. A step outside that list may be faster. A metal complex or silane that any of our cycles doses is taken only in the pose in which it lands, even where a step makes it on the face. Some have a form that is lower by 0.2 to about 2 eV, so such a step can be far too slow. No step here joins C* to C2*, which can matter. ", "rates": "Harmonic transition-state theory, on the adsorbates' own modes less a saddle's lowest, with those under 50 cm⁻¹ raised to that, and ideal gases with their full entropy. There's no tunnelling, and equivalent paths count once. Diffusion and a molecule's landing in its adsorbed state are assumed to have no barrier. An atom joins or leaves a solid, with no barrier, as a bare adatom. On a flat face a lone one usually lies well above the solid, so the last ligand may leave more easily at a real step or island. A metal atom can also do so with one of the face's O, as at a kink, and in a further run with one halogen. Either can give etching, which may or may not be real. Where DFT's layers of a compound film's own elements, or of Al or Zn, gather into islands, atoms also pass straight between those and the solids, which can speed etching as well as growth, though a step's values are a lone adatom's. Other atoms first have to leave theirs.", "simulation": "Our own mean-field rate equations, with 15 sites a nm² and nothing fitted to measurements, ran from the clean face for up to 100 cycles. Residues can go on building up for thousands, so even a growth that isn't marked as still changing may later fall, or stop. By-products never return, one with a metal, Si or B but no C or H leaves no faster than its vapour pressure in that functional allows (where it isn't also a reactant, and the calculated solids and 100 Pa of O2 can make it up; RPBE's is often many powers of ten above the others', and can give false etching), and the face keeps its structure. In a cycle, residues stay on top and block the face, and a solid that their chemical potentials favour is only noted. The precursor was also run by itself, on the steps that all its cycles on this face share, and once more with its metal's carbides, nitrides, oxides and phosphides free to grow and one atomic layer of the film within reach. Any carbon of its own can also become graphite, with no barrier, in a third such run, and in no other. In those three its own O, and its N except on a nitride, are crowded as its other fragments are. No other solid has a surface of its own, so the model can miss the growth of an oxide that ends a real window. The cycles ended sooner only where they repeated exactly, or were very slow to integrate. Any others are marked as still changing if their deposit varied by over 5% plus 0.005 atoms a nm² in the last 30, unless they swing. A swing's mean can depend on the time steps. Bare foreign adatoms that are under 1e-20 a site name no solid, unless the face also holds islands of them, or bare carbon chains.", "crowding": "A fragment's binding weakens as in DFT's layers of it, or of one with the same two or more atoms other than H, and steeply beyond the densest, which a small cell can make too sharp for a large ligand. Any other, and NH3, is raised by the layer's spreading pressure times its van der Waals footprint, and if it's volatile by at most its binding. Any attraction in DFT's layers is left out, unless single atoms gather into islands. A gas with a calculated vapour pressure counts as volatile above 1e-4 Pa, a sharp switch that can itself start or stop the growth. Only this cycle's own layers lend their curves, so another cycle on this face may crowd the same fragment differently. A molecule that may lie on top of the layer takes almost no room, so one that evaporates slowly can pile up past a layer. A metal complex's saddle is raised as its reactants are, and any other by the mean of its two sides. There are no hydrogen bonds between unlike species, so NH3 and H2O are hindered too much. In 5678 of our rev-vdW-DF2 calculations of a fragment or a saddle in a layer of another, made after this rule was chosen, the mean rise was 0.52 eV, and 0.80 eV by this rule, whose mean error was 0.50 eV (77% of the rises' mean size). 40% of those layers were of O, CO, Cl or F, and 75% on pure metals. A full layer can jam, since a step's products need their whole size in it, which can give a false lack of growth. Growth can be very sensitive to those sizes: making one residue 7% smaller cut one cycle's a hundredfold, and giving fragments that differ only in H their own sizes, in place of one, moved some onsets by over 200 K, in several functionals alike. The model also assumes that H crowds only H, that bare metal atoms crowd only each other, that a co-reactant's own O, N, halogen, Si, B, Al or Zn species crowd only each other (but for O beside a halide or oxide precursor), and that all the rest crowd each other. In DFT's layers those groups do crowd each other. The assumption stands in for a real layer's defects and for reactions on top of it, so the groups' amounts can add up to more than a real face holds. One further run has a single group."}, "checks_against_measurements": ["This model missed our pass mark against published processes (70% of each outcome right, and temperatures within 50 K, better than guessing their median and 75% in order). So did an earlier version, whose cases guided its changes. It ran at its own doses, on flat faces, and is fitted to no case, but wasn't built blind to any. Growth counted, self-limited or not, at any temperature that the paper tried, unless one foreign solid stayed favoured. The figures are rev-vdW-DF2's. Its new cases are too few for a pass. Of 6 processes that grew the metal, it grew it in 3, but all of those are just old cases with one more dose. In 6 that grew an oxide or a nitride, it grew no metal, but nothing else either. For 7 precursors, its temperatures of decomposition were a mean 219 K from the published ones (42% of the absolute temperature; +162 K with its sign), or 120 K (23%; +40 K) if their carbon can become graphite, against 85 K for guessing their median. Many of the published ones are only upper bounds, and one is disputed. On the old cases, which are no test of the changes, it grew the metal in 19 of the 24 that did (RPBE in 4, and rev-vdW-DF2 in 2 if every adsorbate crowds every other), and wrongly in 3 of the 11 that didn't. It was off by 78 K (16%; +58 K) in 18 lowest reported temperatures of growth, against 47 K for guessing, and by 267 K (50%; +255 K) in 8 of decomposition, or 126 K (24%; +37 K) with graphite, against 86 K. Temperatures outside 50 to 650 °C count as those ends, and without graphite 9 of the 15 precursors didn't decompose below 650 °C. Most of the processes that grew the metal burn the ligands of Ru, Rh or Ir, and none confirms the model's growth from a chloride, or of a silicide or an aluminide.", "The model also missed our pass mark on published processes for Co, Cu, Ni, Pt, W and four nitrides, with no silicide or aluminide among them. They were listed beforehand, but the model was then changed after runs on closely related cycles, and a few weren't calculated. In rev-vdW-DF2 it grew the metal in 13 of 15 that did (7 if every adsorbate crowds every other, and 4 in RPBE), though two of those were only a Cu precursor's own decomposition. The count stayed at 13 until more of nitrogen's steps were added, which made it 14, but that came after these results had been seen, so the gain is no test. It grew the metal in just 2 of 12 more that had been set aside as poorer tests. It grew a conducting nitride in 2 of 10 that did, and only from 450 °C. Of 28 that gave an oxide, another nitride or nothing, it wrongly grew the conductor in 11 (4 with that crowding), and nothing in 14. With O₂ or O₃ as the only co-reactant, all 12 processes of Co, Cu, Ni and W really gave oxides, but it gave the metal in 7. It was off by a mean 122 K (23% of the absolute temperature; +89 K with its sign) in 11 lowest reported temperatures of growth, most of all on the nitrides, against 79 K for guessing their median. In 11 temperatures of decomposition, many only bounds and none on Cu or Ni, it was off by 264 K (51%; +264 K), or 135 K (26%; +84 K) with graphite, against 66 K. Those figures count as 650 °C the 2 that didn't grow below that, and the 7 that didn't decompose (1 with graphite).", "Against the tabulated enthalpies of 26 whole reactions of 12 precursors (halides, carbonyls and RuO₄), for each molecule of precursor, the mean absolute error was 1.57 eV (47% of the mean size) in rev-vdW-DF2, 1.59 (47%) in r²SCAN+rVV10, 1.94 (57%) in optB88-vdW and 1.76 (52%) in RPBE. Every one was too far uphill in every method, so the methods' spread doesn't show this error. VASP repeated three of them in all but RPBE, and was a further 0.05 to 0.36 eV uphill (2% to 13% of the error). In rev-vdW-DF2, 93 differences between them of over 0.3 eV (5.1 on average) were 15% off, and 95% had the right sign. So rev-vdW-DF2 missed our pass mark (0.5 eV and 15%). For 3 that burn two precursors' ligands, the mean absolute error was 5.53 eV (8.9% of the mean size) in rev-vdW-DF2, 4.46 (7.1%) in r²SCAN+rVV10, 5.67 (9.1%) in optB88-vdW and 4.88 (7.8%) in RPBE. So rev-vdW-DF2 missed our pass mark (the same).", "Against 15 barriers of small molecules on Ru, Rh, Ir and NiAl, derived from measurements (three are those of functionals that match molecular beams, one of them RPBE), the mean absolute error was 0.41 eV (46% of the mean size) in rev-vdW-DF2, 0.50 (55%) in r²SCAN+rVV10, 0.35 (39%) in optB88-vdW and 0.16 (18%) in RPBE. On average rev-vdW-DF2 put the 7 from the gas 0.56 eV (77%) too low, the 5 splittings on the surface 0.29 eV (31%) too low and the 3 recombinations 0.28 eV (22%) too high. In rev-vdW-DF2, 29 differences between them of over 0.2 eV (0.87 on average) were 58% off, and 86% had the right sign. So rev-vdW-DF2 missed our pass mark (0.2 eV and 25%, with differences under 50% off and 85% right in sign). RPBE met it. Trends between faces are barely tested. No measured case had a halogen, a precursor or a large ligand, or was on Mo or a silicide.", "Against 9 binding energies of H, O and small molecules on Ru, Rh and Ir, derived from measurements, the mean absolute error was 0.33 eV (29% of the mean size) in rev-vdW-DF2, 0.49 (43%) in r²SCAN+rVV10, 0.33 (29%) in optB88-vdW and 0.29 (25%) in RPBE. In rev-vdW-DF2, all of them were too strong. RPBE's error is mostly that of NH₃ and two alkanes, which it binds too weakly or not at all. In rev-vdW-DF2, 7 differences between them of over 0.2 eV (0.61 on average) were 25% off, and 100% had the right sign. So rev-vdW-DF2 missed our pass mark (0.2 eV and 25%, with differences under 50% off and 85% right in sign). Trends between faces are barely tested. No measured case had a halogen, a precursor or a large ligand, or was on Mo or a compound."], "this_network": {"fragments": 52, "steps": {"with a saddle": 81, "with no saddle on their lowest proposed path": 3, "with an estimated top": 4, "dropped, since a fragment of theirs falls apart by itself": 1}, "layers": 12}, "how_steps_are_given": "Each functional's list is the reaction energy and the barrier (electronic, in eV), and log10 of the rate constant per second at 200, 300 and 400 °C. All are for the bare face, and count from reactants that lie apart, so crowding changes them. A rate is the constant times each reactant's coverage, and a landing's is for one site at its dose's pressure. The bonds and the prefactor are rev-vdW-DF2's, and the prefactor goes with the electronic barrier at 300 °C. The lists of fastest steps rank only scissions, chosen transfers and desorption, and not additions or most other reverse steps, which may be faster.", "cycle": {"simulation": "rev-vdW-DF2's at 400 °C", "outcome": "no growth of W, with solid W17O47 favoured", "route": "A closed route for one unit of film, which doesn't run at any useful rate. It's pieced together from the commonest steps in any of that simulation's cycles, with a preference for taking up a co-reactant and for ordinary by-products.", "net": {"reaction": "WCl5(g) + 5/2 HCOOH(g) → W(s) + 5/2 CO2(g) + 5 HCl(g)", "electronic energy, and free energy at 200, 300 and 400 °C with each gas at 1 bar, in eV": {"rev-vdW-DF2": [0.74, -2.04, -2.53, -3.01], "r²SCAN+rVV10": [0.94, -1.85, -2.33, -2.82], "optB88-vdW": [0.99, -1.8, -2.28, -2.77], "RPBE": [0.24, -2.54, -3.03, -3.51]}, "agreement": "The functionals agree on the sign at 300 °C, where they differ by up to 0.75 eV, or 29% of its mean size.", "by_other_methods": {"about": "Enthalpy at 298 K, partly from measurement. The gases and the solid's free atoms are in each method, in Gaussians, with rev-vdW-DF2's vibrations. The atoms condense by their elements' measured enthalpies of sublimation (CRC Handbook, 2000), and a compound forms from its elements in rev-vdW-DF2. It has no spin–orbit coupling, whose lowering of a heavy atom would put deposition further downhill. No rate or simulation uses it. Against the tabulated enthalpies of 12 reductions of gaseous halides and oxides by H₂, the mean absolute error was 0.46 eV (20% of the mean size) in ωB97M-V, 0.55 (23%) in ωB97M(2) and 0.35 (15%) in CCSD(T). So ωB97M-V missed our pass mark (0.5 eV and 15%). On the 26 reactions by which the slabs' methods were checked, the mean absolute error was 0.72 eV (21% of the mean size) in ωB97M-V, 0.85 (25%) in ωB97M(2) and 0.32 (9.4%) in CCSD(T). On the 3 that burn ligands, the mean absolute error was 1.68 eV (2.7% of the mean size) in ωB97M-V, 1.68 (2.7%) in ωB97M(2) and 0.32 (2.1%) in CCSD(T) (on the 1 that gave a value). No scored case had Rh or Ir.", "enthalpy_at_25_°C_eV": {"CCSD(T)": -0.46, "ωB97M-V": -0.46, "ωB97M(2)": -0.13}}}, "doses": [{"dose": "WCl5", "sum": "WCl5(g) → W(s) + 5 Cl*", "steps": [{"step": "WCl5(g) → WCl5*", "rev-vdW-DF2": [-5.7, 0.0, 3.6, 3.6, 3.6], "r²SCAN+rVV10": [-6.14, 0.0, 3.6, 3.6, 3.6], "optB88-vdW": [-5.54, 0.0, 3.6, 3.6, 3.6], "RPBE": [-3.6, 0.0, 3.6, 3.6, 3.6]}, {"step": "WCl5* → WCl4* + Cl*, with no saddle by assumption", "note": "Many starts of WCl5* fell apart as they relaxed on the learned potential PET-MAD, so the simulation lets it split and rejoin with no saddle, beside any path that has one. DFT didn't test that.", "reaction_energy_eV": {"rev-vdW-DF2": -0.87, "r²SCAN+rVV10": -0.96, "optB88-vdW": -0.84, "RPBE": -0.74}}, {"step": "WCl4* → WCl3* + Cl*", "note": "In DFT further bonds parted beyond its top.", "rev-vdW-DF2": [-0.52, 0.02, 12.6, 12.6, 12.6], "r²SCAN+rVV10": [-0.58, 0.0, 12.8, 12.8, 12.8], "optB88-vdW": [-0.53, 0.03, 12.5, 12.5, 12.6], "RPBE": [-0.84, 0.07, 12.1, 12.2, 12.3], "bonds_at_the_saddle": "W–Cl 2.79 Å", "log10_prefactor": 12.8}, {"step": "WCl3* → WCl2* + Cl*", "rev-vdW-DF2": [-0.89, 0.41, 8.5, 9.3, 9.8], "r²SCAN+rVV10": [-1.0, 0.43, 8.3, 9.1, 9.6], "optB88-vdW": [-0.84, 0.41, 8.5, 9.3, 9.8], "RPBE": [-0.68, 0.56, 6.9, 7.9, 8.6], "bonds_at_the_saddle": "W–Cl 2.46 Å", "log10_prefactor": 12.8}, {"step": "WCl2* → WCl* + Cl*", "rev-vdW-DF2": [0.08, 0.74, 5.3, 6.7, 7.7], "r²SCAN+rVV10": [-0.05, 0.8, 4.7, 6.2, 7.3], "optB88-vdW": [0.09, 0.75, 5.3, 6.7, 7.7], "RPBE": [-0.1, 0.79, 4.8, 6.3, 7.3], "bonds_at_the_saddle": "W–Cl 3.09 Å", "log10_prefactor": 13.2}, {"step": "WCl* → W* + Cl*", "rev-vdW-DF2": [-0.03, 0.47, 7.5, 8.4, 9.0], "r²SCAN+rVV10": [-0.03, 0.55, 6.6, 7.6, 8.3], "optB88-vdW": [0.03, 0.49, 7.3, 8.2, 8.8], "RPBE": [0.32, 0.77, 4.3, 5.7, 6.7], "bonds_at_the_saddle": "W–Cl 2.92 Å", "log10_prefactor": 12.5}, {"step": "W* → W(s)", "reaction_energy_eV": {"rev-vdW-DF2": -1.3, "r²SCAN+rVV10": -1.36, "optB88-vdW": -1.22, "RPBE": -1.2}}]}, {"dose": "HCOOH", "sum": "5/2 HCOOH(g) + 5 Cl* → 5/2 CO2(g) + 5 HCl(g)", "steps": [{"step": "HCOOH(g) → HCOOH*", "times": "5/2", "rev-vdW-DF2": [-1.81, 0.0, 5.1, 5.0, 5.0], "r²SCAN+rVV10": [-2.12, 0.0, 5.1, 5.0, 5.0], "optB88-vdW": [-1.81, 0.0, 5.1, 5.0, 5.0], "RPBE": [-0.78, 0.0, 5.1, 5.0, 5.0]}, {"step": "HCOOH* → COOH* + H*", "times": "5/2", "rev-vdW-DF2": [-0.42, 0.5, 9.6, 10.3, 10.9], "r²SCAN+rVV10": [-0.53, 0.47, 10.0, 10.7, 11.1], "optB88-vdW": [-0.33, 0.59, 8.6, 9.5, 10.2], "RPBE": [-0.58, 0.37, 11.0, 11.5, 11.9], "bonds_at_the_saddle": "C–H 1.41 Å", "log10_prefactor": 14.7}, {"step": "COOH* → CO2* + H*", "times": "5/2", "rev-vdW-DF2": [-0.85, 0.7, 7.1, 8.1, 8.8], "r²SCAN+rVV10": [-0.95, 0.72, 6.9, 7.9, 8.6], "optB88-vdW": [-0.84, 0.76, 6.5, 7.5, 8.3], "RPBE": [-0.72, 0.86, 5.5, 6.7, 7.6], "bonds_at_the_saddle": "O–H 1.29 Å", "log10_prefactor": 14.2}, {"step": "CO2* → CO2(g)", "times": "5/2", "rev-vdW-DF2": [1.63, 1.63, -0.7, 2.3, 4.4], "r²SCAN+rVV10": [1.89, 1.89, -3.5, 0.0, 2.4], "optB88-vdW": [1.58, 1.58, -0.2, 2.7, 4.7], "RPBE": [0.7, 0.7, 9.2, 10.4, 11.3], "log10_prefactor": 16.6}, {"step": "Cl* + H* → HCl*", "times": "5", "rev-vdW-DF2": [2.37, 2.38, -10.8, -6.2, -2.9], "r²SCAN+rVV10": [2.64, 2.66, -13.6, -8.5, -4.9], "optB88-vdW": [2.33, -10.2, -5.7, -2.5], "RPBE": [2.18, 2.19, -8.7, -4.5, -1.5], "bonds_at_the_saddle": "Cl–H 1.32 Å", "log10_prefactor": 14.8}, {"step": "HCl* → HCl(g)", "times": "5", "rev-vdW-DF2": [0.34, 0.34, 10.9, 11.4, 11.7], "r²SCAN+rVV10": [0.43, 0.43, 10.0, 10.6, 11.1], "optB88-vdW": [0.35, 0.35, 10.8, 11.3, 11.6], "RPBE": [-0.07, 0.0, 13.0, 13.1, 13.1], "log10_prefactor": 14.4}]}]}, "competing_reactions": {"fastest_steps_of_each_reactant_and_ligand": {"WCl5*": [{"step": "WCl5* → WCl4* + Cl*, with no saddle by assumption", "values": "as above"}, {"step": "WCl5* → WCl4* + Cl*", "rev-vdW-DF2": [-0.87, 0.1, 11.7, 11.9, 12.0], "r²SCAN+rVV10": [-0.96, 0.07, 12.1, 12.2, 12.3], "optB88-vdW": [-0.84, 0.11, 11.6, 11.8, 12.0], "RPBE": [-0.74, 0.13, 11.4, 11.6, 11.8], "bonds_at_the_saddle": "W–Cl 2.78 Å", "log10_prefactor": 12.8}, {"step": "WCl5* + H* → WCl4* + HCl*", "note": "Its top isn't a converged saddle, but is held where a learned potential's was.", "rev-vdW-DF2": [1.51, -5.0], "r²SCAN+rVV10": [1.68, 2.44, -10.7, -6.0, -2.8], "optB88-vdW": [1.48, 2.29, -9.0, -4.7, -1.6], "RPBE": [1.44, 2.26, -8.7, -4.4, -1.4], "log10_prefactor": 15.4}, {"step": "WCl5* → WCl5(g)", "rev-vdW-DF2": [5.7, 5.7, -41.7, -31.3, -24.0], "r²SCAN+rVV10": [6.14, 6.14, -46.4, -35.2, -27.3], "optB88-vdW": [5.54, 5.54, -40.0, -29.9, -22.8], "RPBE": [3.6, 3.6, -19.3, -12.8, -8.3], "log10_prefactor": 18.8}], "HCOOH*": [{"step": "HCOOH* → HCO* + OH*", "rev-vdW-DF2": [-1.48, 0.24, 11.2, 11.5, 11.8], "r²SCAN+rVV10": [-1.66, 0.27, 10.8, 11.3, 11.6], "optB88-vdW": [-1.44, 0.21, 11.4, 11.8, 12.0], "RPBE": [-1.38, 0.2, 11.5, 11.9, 12.1], "bonds_at_the_saddle": "C–O 1.87 Å", "log10_prefactor": 13.6}, {"step": "HCOOH* → CHOH* + O*", "rev-vdW-DF2": [-1.23, 0.35, 9.8, 10.4, 10.8], "r²SCAN+rVV10": [-1.36, 0.35, 9.8, 10.4, 10.8], "optB88-vdW": [-1.18, 0.34, 9.8, 10.4, 10.9], "RPBE": [-1.22, 0.35, 9.7, 10.3, 10.8], "bonds_at_the_saddle": "O–C 1.92 Å", "log10_prefactor": 13.4}, {"step": "HCOOH* → COOH* + H*", "values": "as above"}, {"step": "HCOOH* → HCOOH(g)", "rev-vdW-DF2": [1.81, 1.81, -0.8, 2.4, 4.7], "r²SCAN+rVV10": [2.12, 2.12, -4.1, -0.3, 2.4], "optB88-vdW": [1.81, 1.81, -0.9, 2.4, 4.6], "RPBE": [0.78, 0.78, 10.1, 11.4, 12.3], "log10_prefactor": 18.3}]}, "the_precursor_alone": {"about": "One dose and purge of the precursor on the clean face at 400 °C, in rev-vdW-DF2's simulation.", "gases_given_off_less_taken_up_per_nm2": {"WCl5(g)": -5.9, "WCl4(g)": 4.0, "Cl2(g)": 1.4}, "left_on_each_nm2": {"Cl*": 10}, "doubt": "For its gases to leave at 400 °C, the model's crowding has to weaken their binding: WCl4's by at least 2.8 eV and Cl2's by at least 3.4 eV. On a real face they may stay, or react in another way.", "one_of_its_routes": "WCl5(g) → WCl4(g) + Cl*", "steps": [{"step": "WCl5(g) → WCl5*", "values": "as above"}, {"step": "WCl5* → WCl4* + Cl*, with no saddle by assumption", "values": "as above"}, {"step": "WCl4* → WCl4(g)", "rev-vdW-DF2": [5.45, 5.45, -38.6, -28.6, -21.7], "r²SCAN+rVV10": [5.6, 5.6, -40.1, -29.9, -22.8], "optB88-vdW": [5.3, 5.3, -36.9, -27.3, -20.5], "RPBE": [3.36, 3.36, -16.3, -10.2, -6.0], "log10_prefactor": 19.3}]}, "by_thermodynamics": {"about": "Each reactant's most favourable overall reaction by itself or with the film, whatever its rate, among the calculated solids and this network's gases, by rev-vdW-DF2's free energy at 300 °C.", "WCl5": "none", "HCOOH": {"reaction": "1.723 W(s) + HCOOH(g) → 0.04255 W17O47(s) + WC(s) + H2(g)", "electronic energy, and free energy at 200, 300 and 400 °C with each gas at 1 bar, in eV": {"rev-vdW-DF2": [-2.75, -2.6, -2.52, -2.45], "r²SCAN+rVV10": [-2.85, -2.7, -2.62, -2.55], "optB88-vdW": [-3.01, -2.86, -2.78, -2.71], "RPBE": [-1.79, -1.64, -1.56, -1.49]}, "agreement": "The functionals agree on the sign at 300 °C, where they differ by up to 1.22 eV, or 51% of its mean size."}}, "decomposition_in_the_gas": {"method": "Single points in Gaussian bases in our DFT code, on PBE0-D3(BJ) structures, for the single steps that a search with the learned potential OrbMol-v2 found likeliest. Saddles have transition-state theory's rates, and bonds that break without one a ceiling, from rejoining at every collision. The rates are for 10 Pa of the vapour in 100 Pa of N2, and are forward ones alone, so less is lost where the products rejoin. Surfaces, chains and routes of several steps aren't counted, and can be far faster. Against 5 measured rates of silanes' and aluminium alkyls' eliminations at high pressure, the rates were off by a mean factor of 18.1 in ωB97M-V, 19.8 in PBE0-D3(BJ) and 86.0 in r²SCAN-D4. As free-energy barriers, in ωB97M-V, 8 differences between them of over 0.2 eV (0.68 on average) were 29% off, and 100% had the right sign. So ωB97M-V missed our pass mark (tenfold, with differences under 50% off and 85% right in sign). No transition metal's rate was checked, nor the slowing at low pressure. These rates aren't in the simulation.", "WCl5": {"fastest_at_400_°C": "WCl5 → WCl4 + Cl", "log10 of a ceiling on the calculated channels' forward rate per second at 200, 300 and 400 °C": {"ωB97M-V": [-11.3, -6.5, -3.4], "PBE0-D3(BJ)": [-12.7, -7.7, -4.2], "r²SCAN-D4": [-14.1, -8.8, -5.2], "ωB97M(2)": [-12.9, -7.8, -4.4], "CCSD(T)": [-11.7, -6.9, -3.6]}}, "HCOOH": {"fastest_at_400_°C": "HCOOH → H2O + CO", "log10 of the calculated channels' forward rate per second at 200, 300 and 400 °C": {"ωB97M-V": [-18.4, -13.1], "PBE0-D3(BJ)": [-18.0, -12.8, -9.1], "r²SCAN-D4": [-16.7, -11.7, -8.2], "ωB97M(2)": [-18.3, -13.0, -9.3], "CCSD(T)": [-18.4, -13.1, -9.3]}}}}, "simulated_growth": {"about": "Simulated every 25 °C. Growth is the metal's atoms a nm² in the last cycle, and counts from 0.15. It's unlimited, as in chemical vapour deposition, if it's over 30 or if a dose of the precursor by itself still deposits over a quarter as much after 200 to 1,900 s of it, on the shared steps, which lack any traps or routes that this cycle's add. That deposit may then still be changing, by tenfold or more. What one reactant deposits otherwise is named at about that share, and etching is a net loss of the metal. Such rates assume an endless supply of gas. Self-limited growth needn't be saturated, since the cycle may clear the residues that stop a reactant by itself. A window is where growth is self-limited, the metal's share of the deposit is within 9 at.% of the film's, the precursor doesn't go on depositing with its residues, and no foreign solid is named. One is named only if it's favoured at the end of every dose (in unlimited growth, of the precursor's), among the elements and the incomplete set of compounds, nearly all binary, that were calculated. The face also has to hold over one atom a nm² of each of its foreign elements, even if only in whole ligands, so a solid may be favoured within a window too. Of several, the one that gains most for each of its atoms is named, though another may be more stable. All four functionals put every checked deposition from a halide, a carbonyl or RuO4 too far uphill, by about half of its enthalpy's mean size, so a lack of growth, or etching, may be false even where they agree.", "doubt": "WCl4 leaves as fast as its vapour pressure in the model allows at 125 °C in rev-vdW-DF2; 75 °C in r²SCAN+rVV10; 150 °C in optB88-vdW. That rate is an upper bound, and the pressure can be several powers of ten off, so any etching, onset or end of growth there is unsure. Up to 400 °C the film is etched as WO2Cl2 in only some functionals (350 to 375 °C in RPBE), so that may be their error. Near or below the simulated amounts of O*, DFT's layers rebuild the face or react, so their saturation is unsure, and a real face may go on reacting.", "rev-vdW-DF2": {"outcomes": {"50 to 125 °C": "no growth of W, with solid WOCl3 favoured", "150 °C": "no growth of W, with solid WCl4 favoured", "175 to 275 °C": "no growth of W, with solid WCl3 favoured", "300 °C": "no growth of W", "325 to 650 °C": "no growth of W, with solid W17O47 favoured"}, "°C": [100, 150, 200, 250, 300, 350, 400], "W in a cycle": [0, 0, 0, 0, 0, 0, 0], "W from the precursor alone": [0, 0, 0, 0, 0, 0, 0], "at_400_°C_where_the_cycles_give_no_growth": {"left_on_each_nm2": {"O*": 14}}}, "r²SCAN+rVV10": {"outcomes": {"50 °C": "no growth of W, with solid C favoured", "75 to 100 °C": "no growth of W, with solid WO2 favoured", "125 °C": "no growth of W, with solid WCl4 favoured", "150 °C": "no growth of W, with solid WCl3 favoured", "175 °C": "no growth of W, with solid WCl4 favoured", "200 to 275 °C": "no growth of W, with solid WCl3 favoured", "300 to 325 °C": "no growth of W, with solid WO2 favoured", "350 to 650 °C": "no growth of W, with solid W17O47 favoured"}, "°C": [100, 150, 200, 250, 300, 350, 400], "W in a cycle": [0, 0, 0, 0, 0, 0, 0], "W from the precursor alone": [0, 0, 0, 0, 0, 0, 0], "at_400_°C_where_the_cycles_give_no_growth": {"left_on_each_nm2": {"O*": 14}}}, "optB88-vdW": {"outcomes": {"50 to 175 °C": "no growth of W, with solid WOCl3 favoured", "200 to 300 °C": "no growth of W, with solid WCl3 favoured", "325 to 650 °C": "no growth of W, with solid W17O47 favoured"}, "°C": [100, 150, 200, 250, 300, 350, 400], "W in a cycle": [0, 0, 0, 0, 0, 0, 0], "W from the precursor alone": [0.0057, 0.015, 0, 0, 0, 0, 0], "at_400_°C_where_the_cycles_give_no_growth": {"left_on_each_nm2": {"O*": 14}}}, "RPBE": {"outcomes": {"50 to 325 °C": "no growth of W", "350 to 375 °C": "etching", "400 to 475 °C": "no growth of W", "500 to 550 °C": "etching", "575 to 650 °C": "no growth of W, with solid W17O47 favoured"}, "°C": [100, 150, 200, 250, 300, 350, 400], "W in a cycle": [0, 0, 0, 0, 0, -0.44, -0.056], "W from the precursor alone": [0, 0, 0, 0, 0, -0.014, -0.4], "at_400_°C_where_the_cycles_give_no_growth": {"left_on_each_nm2": {"O*": 12, "Cl*": 0.33}}}, "rev-vdW-DF2, if every adsorbate crowds every other": {"50 °C": "no growth of W", "75 to 150 °C": "no growth of W, with solid C favoured", "175 °C": "no growth of W, with solid WCl4 favoured", "200 to 275 °C": "no growth of W, with solid WCl3 favoured", "300 °C": "no growth of W", "325 to 400 °C": "no growth of W, with solid C favoured", "425 to 450 °C": "no growth of W", "475 °C": "no growth of W, with solid W17O47 favoured", "500 °C": "no growth of W, with solid C favoured", "525 °C": "etching", "550 °C": "no growth of W, with solid W17O47 favoured", "575 °C": "no growth of W", "600 to 625 °C": "etching", "650 °C": "no growth of W, with solid W17O47 favoured"}, "rev-vdW-DF2, if a metal atom can join or leave the film with one halogen, as at a kink": {"50 to 125 °C": "no growth of W, with solid WOCl3 favoured", "150 to 275 °C": "no growth of W, with solid WCl3 favoured", "300 °C": "no growth of W", "325 to 650 °C": "no growth of W, with solid W17O47 favoured"}}, "one_simulated_cycle": {"about": "Cycle 100 of rev-vdW-DF2's simulation at 400 °C, on each nm². Only the largest amounts are given.", "doses": [{"dose": "WCl5", "gases_given_off_less_taken_up": {}, "left_after_its_purge": {"O*": 14}}, {"dose": "HCOOH", "gases_given_off_less_taken_up": {}, "left_after_its_purge": {"O*": 14}}]}, "simulated_window_up_to_400_°C": {"rev-vdW-DF2": "none", "r²SCAN+rVV10": "none", "optB88-vdW": "none", "RPBE": "none", "agreement": "No functional has one.", "rev-vdW-DF2, if every adsorbate crowds every other": "none", "rev-vdW-DF2, if a metal atom can join or leave the film with one halogen, as at a kink": "none"}}